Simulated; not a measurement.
{"formula": "Cr", "space_group": "Pm-3n", "property": "Bader charges", "method": {"name": "r²SCAN, with Bader's analysis of the density", "program": "our DFT code", "known_error": "In our tests on over 100 crystals, our DFT code's and VASP's mean charges of an element differed by 0.01 e in the median, and by about 0.3 e at most, in perchlorates, where our DFT code's match a calculation with all the electrons."}, "notes": ["Sites are numbered by element in the order of the structure's list, and are given only where an element's atoms differ by 0.05 e or more.", "A Bader charge is not an oxidation state: in a salt it's usually smaller, and in an alloy it also counts how the atoms share the space.", "Our own script averages the atoms' charges, and gives any maximum of the density on a bond between two like atoms of a non-metal or metalloid to those atoms.", "Electrons between the atoms, as in an electride, count as an atom's unless the density has a maximum there.", "The remaining notes are on the crystal's structure and ground state.", "A real form can lie above another if it is made at high pressure or temperature. DFT can also misrank two forms, as r²SCAN puts rutile above anatase, and hcp Co above bcc."], "caution": "The crystal's structure or ground state is in some doubt; see the notes after the results.", "structure": {"cell": {"a": 4.509}, "sites": [["Cr", "2a", 0, 0, 0], ["Cr", "6c", 0.25, 0, 0.5]], "relaxed_in": "r²SCAN", "starting_structure": "a calculated one from the Materials Project"}, "values": {"mean_charges_e": {"Cr": 0.0}, "charges_of_unlike_sites_e": {"Cr1": -0.2, "Cr2": 0.07}, "mean_basin_volumes_Å3": {"Cr": 11.5}}, "ground_state": {"method": "r²SCAN", "program": "our DFT code", "energy_above_hull_meV_per_atom": 355, "magnetic_order": "none"}, "notes_on_the_results": {"notes": ["The remaining notes are on the crystal's structure and ground state.", "Another structure of this formula, a measured one (COD 5000220) in space group Im-3m, lies 355 meV per atom below the crystal."]}, "run_times": {"this_property": ["Our DFT code, r²SCAN single point with Bader charges (8 atoms, 11×11×11 k-mesh): 21 s on 4 vCPUs (AMD EPYC)."]}}